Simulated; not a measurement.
{"material": "LaGaO₃/K₀.₅Ag₀.₅TaO₃ on SrTiO₃(001)", "family": "junctions of perovskite oxides", "design": {"substrate": "SrTiO3", "face": "001", "first": "LaGaO3", "second": "K0.5Ag0.5TaO3"}, "junction": "LaGaO₃/K₀.₅Ag₀.₅TaO₃ on SrTiO₃(001)", "structure": "perovskite", "substrate": "SrTiO₃", "face": "(001)", "method": {"program": "dft", "version": "0.2.0 for most permittivities and relaxations of superlattices", "settings": "PAW at 520 eV. Each layer is relaxed in r²SCAN as a strained bulk crystal. Its band edges are those of a dielectric-dependent hybrid, which is PBE0 with its share of exact exchange set once to the inverse of the layer's electronic permittivity in r²SCAN. r²SCAN adds the shifts from a finer k-mesh and from spin–orbit coupling. The potentials at the atoms of an r²SCAN superlattice line up the two layers, whose middles are held while the interfaces relax, and the barriers are the mean of its two interfaces'."}, "check_against_measurements": {"summary": "The barrier for holes was compared with five measured junctions (Schafranek et al., 2011; Treske et al., 2015; Baniecki et al., 2017; Kim et al., 2019; Hoffmann et al., 2026), which are too few for a verdict. Two of the five are photoemission values that their authors think 0.3 and 0.4 eV too small, and two more junctions were left out since laboratories disagree. Its mean error was 0.58 eV in a value, more than the measured values' mean size of 0.34 eV, and 0.43 eV in a change between two junctions, which beats predicting no change (0.73 eV) only through one of the five. Two barriers calculated as 1.1 eV were measured as 0.16 and 0.30 eV, and one calculated as −0.54 eV as 0.15 eV. HSE06, which hadn't been chosen beforehand, did better on the same five, with 0.37 eV in a value and 0.16 eV in a change. The barrier for electrons did worse than predicting no change, with a mean error of 1.2 eV on six junctions, whose values were derived from valence offsets and gaps, or from tunnelling fits that their authors call underestimates (Kim et al., 2017 and 2019; Cho et al., 2021). Alloys and the gaps are unchecked.", "properties": {"barrier for holes": {"bar": "missed, with too few cases, an error in a change of 0.43 eV, against a bar of 0.35 and 0.73 for predicting no change, and an error in a value of 0.58 eV, against a bar of 0.17", "least_change_taken_as_resolved": "0.75 eV"}}, "failed": {"barrier for electrons": "an error in a change of 0.83 eV, against a bar of 0.13 and 0.27 for predicting no change"}}, "warnings": "An alloy is one small ordered cell, the interfaces are undoped, and the atoms don't vibrate. Whether a layer could be grown, or would relax its strain, separate or take another structure, is untested. Each bulk layer keeps a centre of inversion, so a ferroelectric is calculated unpolarised. The superlattice's free planes can polarise. In five junctions with a titanate, barring their moves in the plane changed the r²SCAN line-up by up to 0.05 eV. Relaxed in the DFT code's r²SCAN, eleven alloys' lattice constants lay from 0.1% below to 0.8% above the interpolated ones, so an alloy's strains can be out by that much. Two B cations in equal amounts are in rock-salt order, whose gap may be far from a random alloy's. The layers share an AO plane at one interface and a BO₂ plane at the other, and the barriers are the mean of the two. Those planes leave no charge even where the cations' valences differ, so any electron gas is left out.", "definitions": "The barrier for electrons is the second layer's conduction edge less the first's, and that for holes is the first's valence edge less the second's. Of the four methods, the last is the result, and the only one that the check against measurements speaks of. The substrate only sets the lattice in the plane. Strain is positive under tension, against a lattice that in an alloy is interpolated linearly between calculated ones.", "barriers_from_the_first_layer_into_the_second_eV": {"r²SCAN": {"electrons": -1.76, "holes": -0.181}, "HSE06": {"electrons": -1.774, "holes": -0.13}, "dielectric-dependent hybrid": {"electrons": -1.791, "holes": -0.326}, "that hybrid with spin–orbit coupling": {"electrons": -1.919, "holes": -0.362}}, "calculated_alignment": "straddling (type I)", "layers": [{"material": "LaGaO₃", "is_an_ordered_model_of_an_alloy": false, "strains_along_the_cell_vectors_in_the_plane_percent": [0.27, 0.27], "principal_strains_in_the_plane_percent": [0.27, 0.27], "strain_along_the_growth_percent": -0.28, "mean_bonds_A": {"Ga–O": 1.982}, "mean_B_O_B_angles_degrees": {"in the plane": 160.0, "across the plane": 157.4}, "electronic_permittivity_r2scan": 4.63, "share_of_exact_exchange": 0.216, "orbitals_of_the_edges_r2scan": {"valence": {"O 2p": 0.932, "La 5p": 0.015, "La 5d": 0.04, "La 4f": 0.008}, "conduction": {"O 2s": 0.251, "O 2p": 0.09, "Ga 4s": 0.512, "La 5s": 0.013, "La 6s": 0.073, "La 5d": 0.052, "La 4f": 0.009}}, "gap_eV": {"r²SCAN": 4.358, "HSE06": 5.389, "dielectric-dependent hybrid": 5.776, "that hybrid with spin–orbit coupling": 5.777}, "structure_before_relaxing_A": {"symbols": ["O", "O", "O", "O", "O", "O", "O", "O", "O", "O", "O", "O", "Ga", "Ga", "Ga", "Ga", "La", "La", "La", "La"], "cell": [[5.524, 0.0, 0.0], [0.0, 5.524, 0.0], [0.0, 0.0, 7.777301]], "positions": [[1.2429, 1.5191, -0.194455], [4.0049, 1.2429, 0.194455], [1.5191, 4.2811, -0.194455], [4.2811, 4.0049, 0.194455], [0.276168, 0.0, 1.944325], [2.485832, 2.762, 1.944325], [1.2429, 1.5191, 4.083106], [4.0049, 1.2429, 3.694196], [1.5191, 4.2811, 4.083106], [4.2811, 4.0049, 3.694196], [-0.276168, 0.0, 5.832976], [3.038168, 2.762, 5.832976], [0.0, 0.0, 0.0], [2.762, 2.762, 0.0], [0.0, 0.0, 3.888651], [2.762, 2.762, 3.888651], [2.762, 0.0, 1.944325], [0.0, 2.762, 1.944325], [2.762, 0.0, 5.832976], [0.0, 2.762, 5.832976]]}, "structure_after_relaxing_A": {"symbols": ["O", "O", "O", "O", "O", "O", "O", "O", "O", "O", "O", "O", "Ga", "Ga", "Ga", "Ga", "La", "La", "La", "La"], "cell": [[5.524, 0.0, 0.0], [0.0, 5.524, 0.0], [0.0, 0.0, 7.768151]], "positions": [[1.249102, 1.516124, 7.479342], [4.011102, 1.245876, 0.288809], [1.512898, 4.278124, 7.479342], [4.274898, 4.007876, 0.288809], [0.384251, 0.051706, 1.942038], [2.377749, 2.813706, 1.942038], [1.249102, 1.516124, 4.172884], [4.011102, 1.245876, 3.595267], [1.512898, 4.278124, 4.172884], [4.274898, 4.007876, 3.595267], [5.139749, -0.051706, 5.826113], [3.146251, 2.710294, 5.826113], [0.0, -0.0, 0.0], [2.762, 2.762, 0.0], [0.0, -0.0, 3.884075], [2.762, 2.762, 3.884075], [2.792411, -0.119571, 1.942038], [-0.030411, 2.642429, 1.942038], [2.731589, 0.119571, 5.826113], [0.030411, 2.881571, 5.826113]]}}, {"material": "K₀.₅Ag₀.₅TaO₃", "is_an_ordered_model_of_an_alloy": true, "strains_along_the_cell_vectors_in_the_plane_percent": [-1.32, -1.32], "principal_strains_in_the_plane_percent": [-1.32, -1.32], "strain_along_the_growth_percent": 0.89, "mean_bonds_A": {"Ta–O": 1.978}, "mean_B_O_B_angles_degrees": {"in the plane": 167.6, "across the plane": 170.4}, "electronic_permittivity_r2scan": 5.35, "share_of_exact_exchange": 0.187, "orbitals_of_the_edges_r2scan": {"valence": {"O 2p": 0.479, "Ag 4d": 0.52}, "conduction": {"O 2p": 0.009, "Ta 5d": 0.967, "Ag 4d": 0.023}}, "gap_eV": {"r²SCAN": 2.417, "HSE06": 3.485, "dielectric-dependent hybrid": 3.659, "that hybrid with spin–orbit coupling": 3.496}, "structure_before_relaxing_A": {"symbols": ["O", "O", "O", "O", "O", "O", "O", "O", "O", "O", "O", "O", "Ta", "Ta", "Ta", "Ta", "K", "Ag", "K", "Ag"], "cell": [[5.524, 0.0, 0.0], [0.0, 5.524, 0.0], [0.0, 0.0, 7.980465]], "positions": [[1.2429, 1.5191, -0.199506], [4.0049, 1.2429, 0.199506], [1.5191, 4.2811, -0.199506], [4.2811, 4.0049, 0.199506], [0.276208, 0.0, 1.995116], [2.485792, 2.762, 1.995116], [1.2429, 1.5191, 4.189738], [4.0049, 1.2429, 3.790727], [1.5191, 4.2811, 4.189738], [4.2811, 4.0049, 3.790727], [-0.276208, 0.0, 5.985349], [3.038208, 2.762, 5.985349], [0.0, 0.0, 0.0], [2.762, 2.762, 0.0], [0.0, 0.0, 3.990232], [2.762, 2.762, 3.990232], [2.762, 0.0, 1.995116], [0.0, 2.762, 1.995116], [2.762, 0.0, 5.985349], [0.0, 2.762, 5.985349]]}, "structure_after_relaxing_A": {"symbols": ["O", "O", "O", "O", "O", "O", "O", "O", "O", "O", "O", "O", "Ta", "Ta", "Ta", "Ta", "K", "Ag", "K", "Ag"], "cell": [[5.524, 0.0, 0.0], [0.0, 5.524, 0.0], [0.0, 0.0, 7.987172]], "positions": [[1.25953, 1.502472, 7.810759], [4.018122, 1.256121, 0.000107], [1.505878, 4.267879, 7.987065], [4.26447, 4.021528, 0.176414], [0.088741, 0.142979, 1.996793], [2.618862, 2.673316, 1.996793], [1.25953, 1.502472, 4.17], [4.018122, 1.256121, 3.993479], [1.505878, 4.267879, 3.993693], [4.26447, 4.021528, 3.817173], [5.435259, -0.142979, 5.990379], [2.905138, 2.850684, 5.990379], [0.0, 0.0, -0.0], [2.762, 2.762, -0.0], [0.0, 0.0, 3.993586], [2.762, 2.762, 3.993586], [2.783319, -0.021387, 1.996793], [0.015, 2.747021, 1.996793], [2.740681, 0.021387, 5.990379], [-0.015, 2.776979, 5.990379]]}}], "superlattice": {"thicknesses_A": {"K₀.₅Ag₀.₅TaO₃": 22.0, "LaGaO₃": 25.2}, "atoms_held": [1, 3, 6, 8, 11, 14, 17, 20, 23, 26, 29, 31, 34, 36, 39, 42, 45, 48, 51, 53, 56, 59, 63, 66, 70, 73, 76, 79, 82, 85, 89, 92, 95, 98, 102, 105, 108, 111, 115, 118], "structure_before_relaxing_A": {"symbols": ["O", "O", "O", "O", "O", "O", "O", "O", "O", "O", "O", "O", "O", "O", "O", "O", "O", "O", "O", "O", "O", "O", "O", "O", "O", "O", "O", "O", "O", "O", "O", "O", "O", "Ta", "Ta", "Ta", "Ta", "Ta", "Ta", "Ta", "Ta", "Ta", "Ta", "Ta", "K", "K", "K", "Ag", "Ag", "Ag", "K", "K", "Ag", "Ag", "Ag", "O", "O", "O", "O", "O", "O", "O", "O", "O", "O", "O", "O", "O", "O", "O", "O", "O", "O", "O", "O", "O", "O", "O", "O", "O", "O", "O", "O", "O", "O", "O", "O", "O", "O", "O", "O", "O", "O", "O", "Ga", "Ga", "Ga", "Ga", "Ga", "Ga", "Ga", "Ga", "Ga", "Ga", "Ga", "Ga", "Ga", "La", "La", "La", "La", "La", "La", "La", "La", "La", "La", "La", "La", "La"], "cell": [[5.524, 0.0, 0.0], [0.0, 5.524, 0.0], [0.0, 0.0, 47.211214]], "positions": [[1.25953, 1.502472, 47.034801], [1.25953, 1.502472, 7.810759], [1.25953, 1.502472, 15.797931], [4.018122, 1.256121, 7.987279], [4.018122, 1.256121, 15.974451], [1.505878, 4.267879, 47.211107], [1.505878, 4.267879, 7.987065], [1.505878, 4.267879, 15.974237], [4.26447, 4.021528, 8.163586], [4.26447, 4.021528, 16.150758], [0.088741, 0.142979, 1.996793], [0.088741, 0.142979, 9.983965], [0.088741, 0.142979, 17.971137], [2.618862, 2.673316, 1.996793], [2.618862, 2.673316, 9.983965], [2.618862, 2.673316, 17.971137], [1.25953, 1.502472, 4.17], [1.25953, 1.502472, 12.157172], [1.25953, 1.502472, 20.144344], [4.018122, 1.256121, 3.993479], [4.018122, 1.256121, 11.980651], [4.018122, 1.256121, 19.967823], [1.505878, 4.267879, 3.993693], [1.505878, 4.267879, 11.980865], [1.505878, 4.267879, 19.968037], [4.26447, 4.021528, 3.817173], [4.26447, 4.021528, 11.804345], [4.26447, 4.021528, 19.791517], [5.435259, 5.381021, 5.990379], [5.435259, 5.381021, 13.977551], [2.905138, 2.850684, 5.990379], [2.905138, 2.850684, 13.977551], [2.905138, 2.850684, 21.964723], [0.0, 0.0, -0.0], [0.0, 0.0, 7.987172], [0.0, 0.0, 15.974344], [2.762, 2.762, 7.987172], [2.762, 2.762, 15.974344], [0.0, 0.0, 3.993586], [0.0, 0.0, 11.980758], [0.0, 0.0, 19.96793], [2.762, 2.762, 3.993586], [2.762, 2.762, 11.980758], [2.762, 2.762, 19.96793], [2.783319, 5.502613, 1.996793], [2.783319, 5.502613, 9.983965], [2.783319, 5.502613, 17.971137], [0.015, 2.747021, 1.996793], [0.015, 2.747021, 9.983965], [0.015, 2.747021, 17.971137], [2.740681, 0.021387, 5.990379], [2.740681, 0.021387, 13.977551], [5.509, 2.776979, 5.990379], [5.509, 2.776979, 13.977551], [5.509, 2.776979, 21.964723], [1.249102, 1.516124, 23.617952], [1.249102, 1.516124, 31.386103], [1.249102, 1.516124, 39.154254], [4.011102, 1.245876, 24.19557], [4.011102, 1.245876, 31.963721], [4.011102, 1.245876, 39.731872], [4.011102, 1.245876, 0.288809], [1.512898, 4.278124, 23.617952], [1.512898, 4.278124, 31.386103], [1.512898, 4.278124, 39.154254], [4.274898, 4.007876, 24.19557], [4.274898, 4.007876, 31.963721], [4.274898, 4.007876, 39.731872], [4.274898, 4.007876, 0.288809], [0.384251, 0.051706, 25.848799], [0.384251, 0.051706, 33.61695], [0.384251, 0.051706, 41.385101], [2.377749, 2.813706, 25.848799], [2.377749, 2.813706, 33.61695], [2.377749, 2.813706, 41.385101], [1.249102, 1.516124, 28.079645], [1.249102, 1.516124, 35.847796], [1.249102, 1.516124, 43.615947], [4.011102, 1.245876, 27.502028], [4.011102, 1.245876, 35.270179], [4.011102, 1.245876, 43.03833], [1.512898, 4.278124, 28.079645], [1.512898, 4.278124, 35.847796], [1.512898, 4.278124, 43.615947], [4.274898, 4.007876, 27.502028], [4.274898, 4.007876, 35.270179], [4.274898, 4.007876, 43.03833], [5.139749, 5.472294, 21.964723], [5.139749, 5.472294, 29.732874], [5.139749, 5.472294, 37.501025], [5.139749, 5.472294, 45.269176], [3.146251, 2.710294, 29.732874], [3.146251, 2.710294, 37.501025], [3.146251, 2.710294, 45.269176], [0.0, -0.0, 23.906761], [0.0, -0.0, 31.674912], [0.0, -0.0, 39.443063], [2.762, 2.762, 23.906761], [2.762, 2.762, 31.674912], [2.762, 2.762, 39.443063], [2.762, 2.762, 0.0], [0.0, -0.0, 27.790836], [0.0, -0.0, 35.558987], [0.0, -0.0, 43.327138], [2.762, 2.762, 27.790836], [2.762, 2.762, 35.558987], [2.762, 2.762, 43.327138], [2.792411, 5.404429, 25.848799], [2.792411, 5.404429, 33.61695], [2.792411, 5.404429, 41.385101], [5.493589, 2.642429, 25.848799], [5.493589, 2.642429, 33.61695], [5.493589, 2.642429, 41.385101], [2.731589, 0.119571, 21.964723], [2.731589, 0.119571, 29.732874], [2.731589, 0.119571, 37.501025], [2.731589, 0.119571, 45.269176], [0.030411, 2.881571, 29.732874], [0.030411, 2.881571, 37.501025], [0.030411, 2.881571, 45.269176]]}, "structure_after_relaxing_A": {"symbols": ["O", "O", "O", "O", "O", "O", "O", "O", "O", "O", "O", "O", "O", "O", "O", "O", "O", "O", "O", "O", "O", "O", "O", "O", "O", "O", "O", "O", "O", "O", "O", "O", "O", "Ta", "Ta", "Ta", "Ta", "Ta", "Ta", "Ta", "Ta", "Ta", "Ta", "Ta", "K", "K", "K", "Ag", "Ag", "Ag", "K", "K", "Ag", "Ag", "Ag", "O", "O", "O", "O", "O", "O", "O", "O", "O", "O", "O", "O", "O", "O", "O", "O", "O", "O", "O", "O", "O", "O", "O", "O", "O", "O", "O", "O", "O", "O", "O", "O", "O", "O", "O", "O", "O", "O", "O", "Ga", "Ga", "Ga", "Ga", "Ga", "Ga", "Ga", "Ga", "Ga", "Ga", "Ga", "Ga", "Ga", "La", "La", "La", "La", "La", "La", "La", "La", "La", "La", "La", "La", "La"], "cell": [[5.524, 0.0, 0.0], [0.0, 5.524, 0.0], [0.0, 0.0, 47.211214]], "positions": [[1.346165, 1.412983, 46.864705], [1.25953, 1.502472, 7.810759], [1.264402, 1.496074, 15.773504], [4.018122, 1.256121, 7.987279], [4.022959, 1.262583, 15.987975], [1.465134, 4.220727, 46.938694], [1.505878, 4.267879, 7.987065], [1.499496, 4.262922, 15.968542], [4.26447, 4.021528, 8.163586], [4.255628, 4.028685, 16.161769], [0.157104, 0.150473, 2.01733], [0.088741, 0.142979, 9.983965], [0.12466, 0.170016, 17.972082], [2.518966, 2.695869, 2.006345], [2.618862, 2.673316, 9.983965], [2.560564, 2.665398, 17.97282], [1.236018, 1.517913, 4.211267], [1.25953, 1.502472, 12.157172], [1.292748, 1.469426, 20.241373], [4.011145, 1.258402, 3.954044], [4.018122, 1.256121, 11.980651], [3.941142, 1.120474, 19.982003], [1.504799, 4.297119, 4.023361], [1.505878, 4.267879, 11.980865], [1.643152, 4.343881, 20.094925], [4.262714, 4.034465, 3.792685], [4.26447, 4.021528, 11.804345], [4.384203, 3.904871, 19.660357], [5.409166, 5.376754, 6.002195], [5.435259, 5.381021, 13.977551], [2.91486, 2.849803, 5.99383], [2.905138, 2.850684, 13.977551], [3.063644, 2.867689, 21.896662], [-0.012941, 0.009857, 0.123797], [0.0, 0.0, 7.987172], [0.004905, -0.004058, 15.968474], [2.762, 2.762, 7.987172], [2.762389, 2.757159, 15.968792], [-0.00338, 0.002536, 4.058829], [0.0, 0.0, 11.980758], [0.003994, -0.022666, 19.971019], [2.744074, 2.765987, 3.930091], [2.762, 2.762, 11.980758], [2.80181, 2.757217, 19.972226], [2.789231, 5.497438, 1.966056], [2.783319, 5.502613, 9.983965], [2.790455, 5.48432, 17.946947], [0.010972, 2.773613, 1.969867], [0.015, 2.747021, 9.983965], [0.049217, 2.712213, 17.942608], [2.738282, 0.029455, 5.993061], [2.740681, 0.021387, 13.977551], [5.478907, 2.766174, 5.990065], [5.509, 2.776979, 13.977551], [5.513077, 2.785943, 22.175696], [1.306487, 1.453442, 23.601959], [1.249102, 1.516124, 31.386103], [1.248813, 1.516612, 39.148497], [4.001846, 1.232175, 24.092818], [4.011102, 1.245876, 31.963721], [4.011041, 1.239937, 39.725459], [4.090659, 1.308027, -0.01557], [1.547287, 4.300434, 23.79695], [1.512898, 4.278124, 31.386103], [1.518054, 4.278299, 39.168655], [4.199, 4.079982, 24.234532], [4.274898, 4.007876, 31.963721], [4.278732, 4.002408, 39.734869], [4.27047, 4.03517, 0.164206], [0.345849, 0.113136, 25.855865], [0.384251, 0.051706, 33.61695], [0.378277, 0.069129, 41.370239], [2.397552, 2.720986, 25.858536], [2.377749, 2.813706, 33.61695], [2.390254, 2.781986, 41.381305], [1.258223, 1.514256, 28.101726], [1.249102, 1.516124, 35.847796], [1.24203, 1.504217, 43.613766], [4.018798, 1.247793, 27.54217], [4.011102, 1.245876, 35.270179], [4.004422, 1.221395, 43.08842], [1.531921, 4.290291, 28.043925], [1.512898, 4.278124, 35.847796], [1.515566, 4.277195, 43.552813], [4.294253, 3.995377, 27.484904], [4.274898, 4.007876, 35.270179], [4.284228, 3.995515, 43.025738], [5.268797, 5.330178, 21.894784], [5.145286, 5.45476, 29.734792], [5.139749, 5.472294, 37.501025], [5.21444, 5.41856, 45.254947], [3.146088, 2.728241, 29.737809], [3.146251, 2.710294, 37.501025], [3.100228, 2.803905, 45.248586], [0.012206, -0.031052, 23.912372], [0.0, 0.0, 31.674912], [4.1e-05, -0.000214, 39.433639], [2.748037, 2.763814, 23.914337], [2.762, 2.762, 31.674912], [2.765689, 2.755968, 39.438046], [2.767916, 2.765126, 0.069025], [-0.001891, 0.009698, 27.791691], [0.0, 0.0, 35.558987], [0.012963, -0.01991, 43.297492], [2.772689, 2.758083, 27.792005], [2.762, 2.762, 35.558987], [2.752837, 2.754354, 43.326068], [2.778697, 5.425891, 25.889197], [2.792411, 5.404429, 33.61695], [2.794408, 5.396693, 41.37494], [5.499891, 2.654538, 25.787227], [5.493589, 2.642429, 33.61695], [5.502096, 2.636063, 41.378993], [2.752815, 0.055122, 22.172952], [2.7323, 0.120908, 29.735756], [2.731589, 0.119571, 37.501025], [2.755438, 0.069842, 45.22406], [0.030917, 2.882909, 29.715972], [0.030411, 2.881571, 37.501025], [-0.006743, 2.832367, 45.266123]]}}, "run_times": ["r²SCAN relaxation of a strained layer in the DFT code, 4 runs (20 atoms): 43 to 95 s each on 16 vCPUs (AMD EPYC, Intel Xeon).", "r²SCAN bands and permittivity of a strained layer in the DFT code, 2 runs (20 atoms): 72 to 114 s each on 16 vCPUs (AMD EPYC).", "r²SCAN, HSE06, dielectric-dependent hybrid and spin–orbit levels of a strained layer in the DFT code, 2 runs (20 atoms): 95 to 107 s each on 16 vCPUs (AMD EPYC).", "r²SCAN relaxation of the superlattice (120 atoms): 567 s on 16 vCPUs (Intel Xeon)."]}